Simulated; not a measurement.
{"formula": "Mg2InPN4", "space_group": "Pmn2_1", "property": "Raman spectrum", "method": {"name": "harmonic modes at Γ, from force constants, Born charges and Raman tensors by perturbation theory in r²SCAN, with Placzek's formula for a powder's areas at 532 nm and 300 K, off resonance", "program": "The DFT code, with our own scripts for the modes, their symmetries and their areas", "known_error": "In our tests on 40 insulators, half of 110 measured Raman lines were met within 1.4%, and nine in ten within 7%; the line of largest area was the one that is measured strongest in 8 of 10 crystals (whose spectra we took from memory), and no efficiency was set against a measured one."}, "notes": ["Strongest means of largest area. Widths aren't calculated, and a narrow line may stand taller.", "Only a few kinds of bond are examined in naming a mode's motion, so it may also stretch others.", "Stability away from Γ wasn't calculated.", "The remaining notes are on the crystal's structure and ground state.", "The gap in r²SCAN is typically 20 to 30% too narrow, by our tests."], "caution": "Some of these results are doubtful; see the notes after them.", "structure": {"cell": {"a": 6.433, "b": 5.662, "c": 5.23}, "sites": [["Mg", "4b", 0.2472, 0.169, 0], ["In", "2a", 0, 0.3522, 0.4981], ["P", "2a", 0, 0.676, 0.9925], ["N", "2a", 0, 0.3938, 0.0828], ["N", "2a", 0, 0.6898, 0.6775], ["N", "4b", 0.2078, 0.8188, 0.1046]], "relaxed_in": "r²SCAN", "starting_structure": "a calculated one from the Alexandria database"}, "values": {"lines_allowed_by_symmetry": 45, "strongest_line_cm-1": 567, "strongest_line_percent_of_area": 28, "strongest_line_efficiency_1e-9_per_cm_per_sr": 230, "total_efficiency_1e-9_per_cm_per_sr": 820, "lines": [{"frequency_cm-1": 112, "symmetry": "A2", "area_percent_of_strongest": 13, "kinetic_energy_and_motion": "In 84%"}, {"frequency_cm-1": 126, "symmetry": "A1", "area_percent_of_strongest": 13, "kinetic_energy_and_motion": "In 87%"}, {"frequency_cm-1": 140, "symmetry": "B2", "area_percent_of_strongest": "<1", "kinetic_energy_and_motion": "In 93%"}, {"frequency_cm-1": 180, "symmetry": "A2", "area_percent_of_strongest": 2, "kinetic_energy_and_motion": "Mg 67%, N 33%"}, {"frequency_cm-1": 185, "symmetry": "B1", "area_percent_of_strongest": 1, "kinetic_energy_and_motion": "In 43%, Mg 35%, N 21%"}, {"frequency_cm-1": 212, "symmetry": "A1", "area_percent_of_strongest": 2, "kinetic_energy_and_motion": "In 50%, Mg 25%, N 17%"}, {"frequency_cm-1": 220, "symmetry": "B2", "area_percent_of_strongest": "<1", "kinetic_energy_and_motion": "In 47%, N 19%, Mg 17%"}, {"frequency_cm-1": 253, "symmetry": "A1", "area_percent_of_strongest": 2, "kinetic_energy_and_motion": "Mg 33%, P 31%, N 30%"}, {"frequency_cm-1": 261, "symmetry": "A2", "area_percent_of_strongest": 2, "kinetic_energy_and_motion": "Mg 84%"}, {"frequency_cm-1": 282, "symmetry": "B2", "area_percent_of_strongest": 1, "kinetic_energy_and_motion": "Mg 41%, P 29%, N 28%"}, {"frequency_cm-1": 291, "symmetry": "B1", "area_percent_of_strongest": "<1", "kinetic_energy_and_motion": "Mg 85%"}, {"frequency_cm-1": 322, "symmetry": "A2", "area_percent_of_strongest": 4, "kinetic_energy_and_motion": "Mg 67%, N 21%"}, {"frequency_cm-1": 330, "symmetry": "B1", "area_percent_of_strongest": "<1", "kinetic_energy_and_motion": "Mg 94%"}, {"frequency_cm-1": 358, "symmetry": "A1", "area_percent_of_strongest": 13, "kinetic_energy_and_motion": "Mg 73%"}, {"frequency_cm-1": 364, "symmetry": "A2", "area_percent_of_strongest": 8, "kinetic_energy_and_motion": "P 35%, N 29%, Mg 29%"}, {"frequency_cm-1": 369, "symmetry": "B2", "area_percent_of_strongest": "<1", "kinetic_energy_and_motion": "Mg 72%, N 23%"}, {"frequency_cm-1": 385, "symmetry": "B1", "area_percent_of_strongest": 5, "kinetic_energy_and_motion": "N 39%, P 29%, Mg 24%"}, {"frequency_cm-1": 402, "symmetry": "A1", "area_percent_of_strongest": 7, "kinetic_energy_and_motion": "Mg 57%, N 26%; stretches Mg–N"}, {"frequency_cm-1": 415, "symmetry": "B2", "area_percent_of_strongest": 5, "kinetic_energy_and_motion": "Mg 47%, N 33%, P 18%; stretches Mg–N"}, {"frequency_cm-1": 424, "symmetry": "A1", "area_percent_of_strongest": 35, "kinetic_energy_and_motion": "Mg 52%, N 24%, P 23%"}, {"frequency_cm-1": 444, "symmetry": "B2", "area_percent_of_strongest": "<1", "kinetic_energy_and_motion": "Mg 58%, N 26%"}, {"frequency_cm-1": 448, "symmetry": "A2", "area_percent_of_strongest": 3, "kinetic_energy_and_motion": "N 91%; turns PN₄ groups"}, {"frequency_cm-1": 471, "symmetry": "B2", "area_percent_of_strongest": "<1", "kinetic_energy_and_motion": "N 63%, Mg 34%; stretches Mg–N"}, {"frequency_cm-1": 472, "symmetry": "B1", "area_percent_of_strongest": "<1", "kinetic_energy_and_motion": "N 96%; turns PN₄ groups"}, {"frequency_cm-1": 482, "symmetry": "A2", "area_percent_of_strongest": "<1", "kinetic_energy_and_motion": "N 68%, Mg 31%; turns PN₄ groups"}, {"frequency_cm-1": 486, "symmetry": "A1", "area_percent_of_strongest": 32, "kinetic_energy_and_motion": "N 73%, Mg 26%; turns PN₄ groups"}, {"frequency_cm-1": 487, "symmetry": "B1", "area_percent_of_strongest": "<1", "kinetic_energy_and_motion": "N 77%, Mg 20%; turns PN₄ groups"}, {"frequency_cm-1": 567, "symmetry": "A2", "area_percent_of_strongest": "<1", "kinetic_energy_and_motion": "N 86%; bends PN₄ groups"}, {"frequency_cm-1": 567, "symmetry": "A1", "area_percent_of_strongest": 100, "kinetic_energy_and_motion": "N 95%; bends PN₄ groups"}, {"frequency_cm-1": 590, "symmetry": "B2", "area_percent_of_strongest": 2, "kinetic_energy_and_motion": "N 91%; bends PN₄ groups"}, {"frequency_cm-1": 592, "symmetry": "B1", "area_percent_of_strongest": "<1", "kinetic_energy_and_motion": "N 83%; bends PN₄ groups"}, {"frequency_cm-1": 610, "symmetry": "A1", "area_percent_of_strongest": 16, "kinetic_energy_and_motion": "N 67%, P 30%; bends PN₄ groups"}, {"frequency_cm-1": 627, "symmetry": "B1", "area_percent_of_strongest": 5, "kinetic_energy_and_motion": "N 73%, P 19%; bends PN₄ groups"}, {"frequency_cm-1": 627, "symmetry": "B2", "area_percent_of_strongest": 1, "kinetic_energy_and_motion": "N 76%, P 23%; bends PN₄ groups"}, {"frequency_cm-1": 642, "symmetry": "B2", "area_percent_of_strongest": 7, "kinetic_energy_and_motion": "N 83%; bends PN₄ groups"}, {"frequency_cm-1": 661, "symmetry": "A1", "area_percent_of_strongest": 59, "kinetic_energy_and_motion": "N 83%; bends PN₄ groups"}, {"frequency_cm-1": 669, "symmetry": "A2", "area_percent_of_strongest": "<1", "kinetic_energy_and_motion": "N 84%; bends PN₄ groups"}, {"frequency_cm-1": 815, "symmetry": "B1", "area_percent_of_strongest": "<1", "kinetic_energy_and_motion": "N 71%, P 29%; stretches P–N antisymmetrically"}, {"frequency_cm-1": 834, "symmetry": "A1", "area_percent_of_strongest": 5, "kinetic_energy_and_motion": "N 73%, P 27%; stretches P–N antisymmetrically"}, {"frequency_cm-1": 845, "symmetry": "A2", "area_percent_of_strongest": 3, "kinetic_energy_and_motion": "N 66%, P 34%; stretches P–N antisymmetrically"}, {"frequency_cm-1": 862, "symmetry": "A1", "area_percent_of_strongest": 2, "kinetic_energy_and_motion": "N 86%; stretches P–N"}, {"frequency_cm-1": 865, "symmetry": "B2", "area_percent_of_strongest": 1, "kinetic_energy_and_motion": "N 77%, P 22%; stretches P–N antisymmetrically"}, {"frequency_cm-1": 888, "symmetry": "A1", "area_percent_of_strongest": 2, "kinetic_energy_and_motion": "N 84%, P 16%; stretches P–N"}, {"frequency_cm-1": 890, "symmetry": "B2", "area_percent_of_strongest": 1, "kinetic_energy_and_motion": "N 87%; stretches P–N"}, {"frequency_cm-1": 908, "symmetry": "B2", "area_percent_of_strongest": "<1", "kinetic_energy_and_motion": "N 70%, P 30%; stretches P–N antisymmetrically"}], "optical_modes_by_where_symmetry_allows_them": {"Raman": "10A2", "Raman and infrared": "13A1 + 9B1 + 13B2"}, "mean_electronic_permittivity": 4.69}, "ground_state": {"method": "r²SCAN", "program": "dft", "energy_above_hull_meV_per_atom": 8, "magnetic_order": "none"}, "notes_on_the_results": {"notes": ["In the vibration at 567 cm⁻¹, with the largest move of an atom taken as 0.1 Å, the first-order changes of length include −0.05 to +0.05 Å for Mg–N (2.04 to 2.09 Å long, and changing most at 2.04) and −0.10 to +0.10 Å for In–N (2.13 to 2.19 Å long, and changing most at 2.19).", "With a least direct gap of only 2.36 eV in r²SCAN, the Raman strengths are rough, and in our test a gap of 1.2 eV gave ZnO the wrong strongest line. They grow fast as a gap narrows, so any error in the gap shows in them, and a laser of 2.33 eV that is near the real gap, or above it, gives other strengths, by resonance.", "Polar modes are given at their transverse frequencies, with only the Raman area that is scattered within about 15 cm⁻¹ of those. Their longitudinal and oblique waves scatter at other frequencies, up to 980 cm⁻¹, and are left out of the lines, the total and the shares."]}, "run_times": {"this_property": ["r²SCAN DFPT Γ-point phonons, permittivity and Born charges with their ground state (16 atoms, 96 k-points, further k-points of its own for the field's response): 52 s on 16 vCPUs (AMD EPYC).", "r²SCAN DFPT Raman tensors and χ⁽²⁾ with their ground state (16 atoms, 80 k-points, 210-point k-mesh for the density and further k-points of its own for the field's response): 7 s on one H100 GPU.", "Together these used 14 vCPU-minutes and 7 s of an H100."]}}